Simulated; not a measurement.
{"formula": "Ir5Al", "space_group": "Cmmm", "property": "plasma frequency and Fermi velocity", "method": {"name": "r²SCAN", "program": "The DFT code and BoltzTraP2 26.3.1", "known_error": "In our tests on 28 metals, its plasma frequencies missed the measured ones by 13% in the median and were mostly too high, most of all in the magnets Fe and FeSn, at 1.7 and 2.6 times the measured."}, "notes": ["BoltzTraP2 interpolated the bands from 7298 irreducible k-points. The sums over the Fermi surface are at 300 K, without spin–orbit coupling. The plasma frequency is Drude's, unscreened. All electrons are taken to have one mean free path λ, which isn't calculated. Correlations that make electrons heavier are left out."], "values": {"plasma_frequency_eV": 4.5, "rms_fermi_velocity_1e5_m_per_s": 3.7, "resistivity_times_mean_free_path_1e-16_ohm_m2": 9.85, "lowest_plasma_frequency_eV": 3.45, "highest_plasma_frequency_eV": 5.03, "resistivity_times_mean_free_path_along_best_axis_1e-16_ohm_m2": 8.07, "resistivity_times_mean_free_path_along_worst_axis_1e-16_ohm_m2": 16.0}, "structure": {"cell": {"a": 3.843, "b": 11.608, "c": 3.8}, "sites": [["Ir", "2a", 0, 0, 0], ["Ir", "4i", 0, 0.3343, 0], ["Ir", "4j", 0, 0.1701, 0.5], ["Al", "2c", 0.5, 0, 0.5]], "relaxed_in": "r²SCAN", "starting_structure": "a calculated one from the Alexandria database"}, "ground_state": {"method": "r²SCAN", "program": "dft", "energy_above_hull_meV_per_atom": 84, "magnetic_order": "none"}, "notes_on_the_results": {"notes": ["The plasma frequency is 5.03 eV along a, 4.85 along c and 3.45 along b, with a root mean square of 4.50. On their own k-mesh, these sums have 0.80 states per eV and atom at the Fermi level.", "The resistivity times λ is 8.07 × 10⁻¹⁶ Ω m² along a, 8.45 along c and 16.0 along b, with a harmonic mean of 9.85."]}, "run_times": {"this_property": ["r²SCAN single point with band energies, 5 runs (6 atoms, 540 k-points): from 12 s to 32 s (both of those: bands at 320 k-points) on 4 vCPUs, summing to 1.9 min.", "r²SCAN single point with band energies, 8 runs (6 atoms, 540 k-points): from 8 s (bands at 375 k-points) to 19 s (bands at 1,310 k-points) on 16 vCPUs, summing to 1.9 min.", "BoltzTraP2, band interpolation and Boltzmann transport, 4 runs (6 atoms, 7 bands): from 4 s (156 irreducible k-points) to 38 s (2,621 irreducible k-points) on 4 vCPUs (AMD EPYC), summing to 55 s.", "BoltzTraP2, band interpolation and Boltzmann transport (6 atoms, 7 bands, 7,298 irreducible k-points): 3.2 min on 32 vCPUs (Intel Xeon).", "Together these used 2.4 vCPU-hours."]}}